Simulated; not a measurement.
{"formula": "BaS3", "space_group": "P2_12_12", "property": "Pockels effect", "method": {"name": "r²SCAN perturbation theory for χ⁽²⁾, the Raman tensors and the Born charges, and r²SCAN+rVV10 finite displacements for the vibrations at Γ, in a clamped cell at 0 K and at low optical frequency", "program": "The DFT code, with our own scripts for combining those by Veithen, Gonze and Ghosez's formula", "known_error": "In our tests on three crystals whose gaps in r²SCAN are under 1.5 eV, CdSe's r was 0.9 times the measured one, GaAs's 1.4 times, and CuCl's had the wrong sign."}, "notes": ["r is in Voigt's notation, with x, y and z along a, b and c. Symmetry gives the entries that aren't listed, and all change sign in the inverted crystal.", "Each largest value is over all polarisations of the light and directions of the field. The field's sense, which isn't given, is the one that makes r positive, and its parts' signs follow that.", "A field E changes the refractive index n by −n³rE/2.", "The remaining notes are on the crystal's structure and ground state.", "A real form can lie above another if it is made at high pressure or temperature. DFT can also misrank two forms, as r²SCAN puts rutile above anatase, and hcp Co above bcc.", "The gap in r²SCAN+rVV10 is typically 20 to 30% too narrow, by our tests."], "structure": {"cell": {"a": 8.424, "b": 9.987, "c": 5.043}, "sites": [["Ba", "2a", 0, 0, 0.0142], ["Ba", "2b", 0, 0.5, 0.9727], ["S", "4c", 0.1861, 0.2092, 0.5925], ["S", "4c", 0.2447, 0.0076, 0.5308], ["S", "4c", 0.2499, 0.2491, 0.9857]], "relaxed_in": "r²SCAN+rVV10", "starting_structure": "a calculated one from the Materials Project"}, "values": {"largest_r_pm_per_V": 0.5, "largest_n3r_pm_per_V": 7.94, "largest_n3r_over_the_permittivity_along_the_field_pm_per_V": 0.85, "of_the_largest_r": {"light_polarised": "at θ = 49° from z and φ = 70° from x", "field": "at θ = 69° from z and φ = −6° from x", "electrons_part_pm_per_V": 0.25, "ions_part_pm_per_V": 0.25, "clamped_permittivity_along_the_field": 9.68, "vibrations_that_give_most": [{"frequency_cm-1": 89, "part_pm_per_V": -1.17, "kinetic_energy": "63% on S and 37% on Ba"}, {"frequency_cm-1": 129, "part_pm_per_V": 0.86, "kinetic_energy": "74% on S and 26% on Ba"}, {"frequency_cm-1": 169, "part_pm_per_V": 0.41, "kinetic_energy": "89% on S and 11% on Ba"}]}, "of_the_largest_n3r": {"light_polarised": "at θ = 45° from z and φ = 90° from x", "field": "along a", "refractive_index": 2.515, "r_pm_per_V": 0.5, "electrons_part_pm_per_V": 0.25, "ions_part_pm_per_V": 0.25, "vibrations_that_give_most": [{"frequency_cm-1": 89, "part_pm_per_V": -1.35, "kinetic_energy": "63% on S and 37% on Ba"}, {"frequency_cm-1": 129, "part_pm_per_V": 0.99, "kinetic_energy": "74% on S and 26% on Ba"}]}, "r_pm_per_V": {"r41": -0.5, "r63": -0.48, "r52": 0.15}, "electrons_parts_pm_per_V": {"r41": -0.25, "r63": -0.39, "r52": -0.38}, "ions_parts_pm_per_V": {"r41": -0.25, "r63": -0.1, "r52": 0.54}, "refractive_indices_for_light_polarised": {"along a": 2.028, "along b": 2.512, "along c": 2.519}}, "ground_state": {"method": "r²SCAN+rVV10", "program": "dft", "energy_above_hull_meV_per_atom": 59, "magnetic_order": "none"}, "notes_on_the_results": {"notes": ["The electrons' response keeps r²SCAN's own gap, which is about 1.4 eV on its k-mesh, though a mesh can miss the band edges. The cell is clamped, as above its acoustic resonances, so the part that a piezoelectric strain adds is left out.", "An assumed error of 0.06 eV/Å² in the force constants could change the largest r by about 0.11 pm/V.", "An assumed error of 0.06 eV/Å² in the force constants could change the r in the largest n³r by about 0.11 pm/V.", "The ratio of n³r to the clamped permittivity along the field is largest for about the same light and field as n³r. That permittivity is 9.29.", "The remaining notes are on the crystal's structure and ground state.", "The crystal lies 59 meV per atom above another structure of this formula, one from the Materials Project in space group P-42_1m."]}, "run_times": {"this_property": ["r²SCAN DFPT Raman tensors and χ⁽²⁾ with their ground state (16 atoms, 45 k-points, 160-point k-mesh for the density and further k-points of its own for the field's response): 8.0 min on 16 vCPUs (Intel Xeon).", "r²SCAN+rVV10 finite-difference Γ-point phonons with their ground state (16 atoms, 48 k-points): 1.9 min on 16 vCPUs (AMD EPYC).", "r²SCAN DFPT permittivity and Born charges with their ground state (16 atoms, 48 k-points, further k-points of its own for the field's response): 50 s on 16 vCPUs (AMD EPYC).", "Together these used 2.9 vCPU-hours."]}}